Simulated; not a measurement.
{"formula": "Rb2PuCl5", "space_group": "Pnma", "property": "effective masses", "method": {"name": "r²SCAN+rVV10 without spin–orbit coupling or phonons, as the bare bands' conductivity masses, averaged over each edge's carriers at 300 K", "program": "The DFT code and BoltzTraP2 26.3.1"}, "notes": ["A carrier's mass is the harmonic mean over directions.", "The distance to the next band is the least at one k-point, among the states within 0.1 eV of the edge.", "A density-of-states mass is that of one band with both spins which would hold as many carriers.", "Spin–orbit coupling splits a degenerate valence top, and can make the holes' density-of-states mass lighter.", "The moments are held in their order, which a real crystal may have lost at 300 K. Another order, even of nearly the same energy, can halve or double a heavy mass.", "Values are capped at 50 mₑ. A heavier mass is only rough, and the interpolation's noise can make it far too light.", "In reality an actinide's 5f bands are much changed by spin–orbit coupling and by correlation, which are left out, so the figures for any edge that is made of them are only a rough guide.", "Coordinates of k are in the reciprocal axes of the conventional cell.", "The remaining notes are on the crystal's structure and ground state.", "A partly filled 5f shell has several states in r²SCAN, and a calculation can end in one that is up to 0.1 eV per atom above the lowest, with another gap and another ranking of the magnetic orders.", "r²SCAN puts the filled 5f levels of plutonium too high and the empty ones too low, so the real gap may be much wider than r²SCAN's, as it was by 1.5 to 2 eV in our tests of three dioxides.", "With spin–orbit coupling a gap in r²SCAN+rVV10 is usually too narrow, so it needn't be nearer the real one than the gap without.", "r²SCAN+rVV10 can choose the wrong magnetic order, or give one to a crystal that really has none."], "caution": "Some of these results are doubtful; see the notes after them.", "structure": {"cell": {"a": 12.87, "b": 8.952, "c": 8.043}, "sites": [["Rb", "8d", 0.1686, 0.0081, 0.065], ["Pu", "4c", 0.0035, 0.25, 0.5659], ["Cl", "4c", 0.0089, 0.25, 0.9129], ["Cl", "4c", 0.1835, 0.25, 0.3865], ["Cl", "4c", 0.2981, 0.25, 0.8479], ["Cl", "8d", 0.0707, 0.541, 0.6691]], "relaxed_in": "r²SCAN+rVV10", "starting_structure": "a measured one from the Crystallography Open Database"}, "values": {"electron_mass_mₑ": 8.3, "electron_masses_by_direction_mₑ": {"along b": 2.8, "along c": "over 50", "along a": "over 50"}, "electron_density_of_states_mass_mₑ": 8.9, "effective_density_of_conduction_states_at_300_K_per_cm3": 6.7e+20, "conduction_bottom_at": "Γ", "distance_to_the_next_conduction_band_of_its_spin_eV": 0.0, "distance_to_the_conduction_bottom_of_the_other_spin_eV": 1.62, "hole_mass_mₑ": "over 50", "hole_masses_by_direction_mₑ": {"along b": "over 50", "along c": "over 50", "along a": "over 50"}, "hole_density_of_states_mass_mₑ": 24, "effective_density_of_valence_states_at_300_K_per_cm3": 2.9e+21, "valence_top_at": "zone-boundary point k = (0, 0.5, 0)", "distance_to_the_next_valence_band_of_its_spin_eV": 0.0, "distance_to_the_valence_top_of_the_other_spin_eV": 2.11}, "ground_state": {"method": "r²SCAN+rVV10", "program": "dft", "energy_above_hull_meV_per_atom": 0, "magnetic_order": "ferromagnetic", "kind_of_order_is_decided_in_this_method": false}, "notes_on_the_results": {"notes": ["Electrons, whose edge lies at Γ: 2.76 mₑ along b, 2100 along c and over 15000 along a, with a harmonic mean of 8.26. Their density-of-states mass, that of one band with both spins which would hold as many carriers as all their valleys do, is 8.93 mₑ. Two bands of one spin meet at the edge. The other spin's edge lies about 1.62 eV higher.", "The valence band comes within 0.02 eV of its top at Γ too.", "Holes, whose edge lies at the zone-boundary point k = (0, 0.5, 0): 100 mₑ along b, 710 along c and 730 along a, with a harmonic mean of 240. Their band comes within 0.02 eV of that edge at Γ, where the gap counts as direct. Their density-of-states mass, that of one band with both spins which would hold as many carriers as all their valleys do, is 23.7 mₑ. Two bands of one spin meet at the edge. The other spin's edge lies about 2.11 eV lower.", "The gap of these bands, 0.96 eV, is well under HSE06's, 3.48, so their edges may be other states than the real ones, or have other shapes.", "The remaining notes are on the crystal's structure and ground state.", "The crystal's relaxation moved far from the starting structure.", "The ground state's moments on plutonium are the spins alone, without the orbital moments that spin–orbit coupling brings. The real moments on plutonium, and their order, may be quite different, or they may vanish.", "The magnetic order is undecided, since the lowest states are too close to rank with confidence.", "The ground state's band edges weren't searched for again with spin–orbit coupling, so its gap with that may be too wide."], "on_the_method": {"known_error": "We have no test on magnets or on bands as narrow as its electrons' and holes', whose masses depend strongly on the functional, and whose real carriers often hop as small polarons."}}, "run_times": {"this_property": ["r²SCAN+rVV10 single point with band energies, 7 runs (32 atoms, 54 k-points, spin-polarised): from 2.7 min (bands at 20 k-points) to 6.8 min (bands at 160 k-points) on 16 vCPUs (AMD EPYC), summing to 36 min.", "BoltzTraP2, band interpolation and Boltzmann transport (32 atoms, 20 bands, 100 irreducible k-points): 6 s on 4 vCPUs (AMD EPYC).", "Together these used 9.7 vCPU-hours."]}}